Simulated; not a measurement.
{"formula": "Li2Tl3InBr6", "space_group": "C2/m", "property": "band gap", "method": {"name": "HSE06, without phonons or spin–orbit coupling, but for the values that name the coupling", "program": "dft", "known_error": "In our tests on 150 semiconductors to which it gave 1 to 4 eV, HSE06 missed the measured gap by 0.3 eV on average, and was up to about 1 eV too narrow in ionic ones."}, "notes": ["The change that spin–orbit coupling makes to the gap is from HSE06 made self-consistent with it.", "In our tests on five halides of Tl or Pb, HSE06's gap with the coupling was 0.4 to 1.0 eV narrower than the measured one.", "Coordinates of k are in the reciprocal axes of the conventional cell."], "caution": "The crystal's structure or ground state is in some doubt; see the notes after the results.", "structure": {"cell": {"a": 19.084, "b": 4.343, "c": 8.912, "beta": 103.54}, "sites": [["Li", "4i", 0.3205, 0, 0.149], ["Tl", "2a", 0, 0, 0], ["Tl", "4i", 0.3436, 0, 0.6699], ["In", "2c", 0, 0, 0.5], ["Br", "4i", 0.1787, 0, 0.619], ["Br", "4i", 0.1794, 0, 0.0649], ["Br", "4i", 0.4627, 0, 0.2336]], "relaxed_in": "r²SCAN+rVV10", "starting_structure": "a calculated one from the Alexandria database"}, "values": {"band_gap_eV": 2.29, "gap_type": "indirect", "valence_top_at": "Γ", "conduction_bottom_at": "zone-boundary point k = (0.5, 0.5, 0)", "least_direct_gap_eV": 2.44, "least_direct_gap_at": "zone-boundary point k = (0.5, 0.5, 0)", "band_gap_with_spin_orbit_eV": 2.16, "least_direct_gap_with_spin_orbit_eV": 2.31}, "ground_state": {"method": "r²SCAN+rVV10", "program": "dft", "energy_above_hull_meV_per_atom": 61, "band_gap_eV": 1.88, "band_gap_with_spin_orbit_eV": 1.75, "magnetic_order": "none"}, "notes_on_the_results": {"notes": ["The remaining notes are on the crystal's structure and ground state.", "The crystal's relaxation moved far from the starting structure."]}, "run_times": {"this_property": ["HSE06 single point with band energies, 2 runs (12 atoms): 11 s (15 k-points, bands at 1 k-point) and 38 s (36 k-points, bands at 2 k-points) on 16 vCPUs (Intel Xeon).", "HSE06+SOC single point with band energies (12 atoms, 15 k-points, bands at 1 k-point): 59 s on 16 vCPUs (Intel Xeon).", "Together these used 29 vCPU-minutes."]}}